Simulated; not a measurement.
{"formula": "Tl8SeI3Cl3", "space_group": "R-3m", "property": "relaxed structure and formation energy", "method": {"name": "r²SCAN+rVV10", "program": "our DFT code"}, "notes": ["A learned potential took the relaxation's first steps, and DFT finished it. No distortion of lower symmetry was looked for, except any that an order of spins or orbitals brings, so the crystal may be unstable against one.", "The values with spin–orbit coupling rest on a further run, with no atom moved. All the others leave it out. In our tests on six compounds, our DFT code and VASP differed by 0.01 eV per atom on average in the coupling's effect on the formation energy.", "The hull is built from a list of measured and predicted phases of these elements, in the same method. Most of those were relaxed by a learned potential and then loosely by DFT, which in a few left the potential's cell as it was.", "Without spin–orbit coupling, which lowers free atoms of Tl, Pb, Bi and Po, the cohesive energy is too high.", "A label such as Tl1 counts that element's sites, in the structure's order.", "Our list of phases has no other structure of this formula, so none was compared.", "Without spin–orbit coupling, the gap in r²SCAN+rVV10 of a halide of Tl or Pb is typically about 10% too narrow.", "With spin–orbit coupling a gap in r²SCAN+rVV10 is usually too narrow, so it needn't be nearer the real one than the gap without."], "values": {"formation_energy_eV_per_atom": -0.8, "energy_above_hull_meV_per_atom": 69, "cohesive_energy_eV_per_atom": 2.79, "band_gap_eV": 1.51, "gap_is_direct": true, "least_direct_gap_eV": 1.51, "density_g_per_cm3": 6.35, "volume_Å3_per_atom": 38.4, "magnetic_order": "none", "formation_energy_with_spin_orbit_eV_per_atom": -0.716, "band_gap_with_spin_orbit_eV": 1.34, "least_direct_gap_with_spin_orbit_eV": 1.34, "dimensions_of_bonding": 3, "is_polar": false, "nearest_neighbours_Å": {"Tl–Se": 3.1, "Tl–Cl": 3.17, "Tl–I": 3.45}, "neighbours": {"Tl1": "3 Cl at 3.17 Å and 3 I at 3.45 Å [TlCl₃I₃ octahedron, angles 83 to 92°]", "Tl2": "1 Se at 3.10 Å, 2 Cl at 3.17 Å and 2 I at 3.46 Å [TlSeCl₂I₂ square pyramid]", "Se": "6 Tl at 3.10 Å", "I": "6 Tl (2 at 3.45 and 4 at 3.46 Å)", "Cl": "6 Tl at 3.17 Å"}, "lowest_mixture_of_other_formulas": [{"formula": "Tl6SeI4", "space_group": "P4/mnc", "share_of_atoms": 0.55, "formation_energy_eV_per_atom": -0.655, "structure_is_from": "the Materials Project"}, {"formula": "TlCl", "space_group": "Pm-3m", "share_of_atoms": 0.383, "formation_energy_eV_per_atom": -1.214, "structure_is_from": "the Materials Project"}, {"formula": "Tl5Se2Cl", "space_group": "P4/ncc", "share_of_atoms": 0.067, "formation_energy_eV_per_atom": -0.634, "structure_is_from": "the Materials Project"}], "energy_above_that_mixture_meV_per_atom": 69}, "structure": {"cell": {"a": 9.13, "c": 23.934}, "sites": [["Tl", "6c", 0, 0, 0.2596], ["Tl", "18h", 0.1632, 0.8368, 0.0716], ["Se", "3a", 0, 0, 0], ["I", "9d", 0.5, 0, 0.5], ["Cl", "9e", 0.5, 0, 0]], "relaxed_in": "r²SCAN+rVV10", "before_relaxation": {"source": "a calculated one from the Alexandria database", "space_group": "R-3m", "cell": {"a": 9.416, "c": 24.177}, "sites": [["Tl", "6c", 0, 0, 0.2592], ["Tl", "18h", 0.1596, 0.8404, 0.0712], ["Se", "3a", 0, 0, 0], ["I", "9d", 0.5, 0, 0.5], ["Cl", "9e", 0.5, 0, 0]]}}, "notes_on_the_results": {"notes": ["Through its 3 I and 3 Cl, Tl1 shares edges with 12 Tl, and corners with 6 Tl (Tl–Cl/I–Tl 180°). Through its 1 Se, 2 I and 2 Cl, Tl2 shares edges with 8 Tl, and corners with 9 Tl (Tl–Cl/I/Se–Tl 95 to 180°).", "The formation energy is relative to hcp Tl, trigonal Se, solid I₂ and Cl₂ molecules.", "No moments survive from a start with parallel spins.", "The band gap is direct, at Γ."], "on_the_method": {"known_error": "On compounds with a large volume per atom in our tests, it missed measured formation enthalpies by 0.06 eV per atom and volumes by 1.7% on average. Its competing phases and elements may have used any of our builds. Put on one zero, their energies agreed within 0.13 meV per atom in nine of ten, but about one magnetic run in fifty ended in another state."}}, "run_times": {"relaxation_and_ground_state": ["The learned potential PET-MAD, first guess at the structure, which DFT may not use (15 atoms): 11 s on 4 vCPUs (Intel Xeon).", "Our DFT code, r²SCAN+rVV10 single point, 2 runs (15 atoms, 16 k-points): 13 s and 26 s (spin-polarised) on 4 vCPUs (Intel Xeon).", "Our DFT code, r²SCAN+rVV10 relaxation (15 atoms, 16 k-points, 6 steps): 43 s on 4 vCPUs (Intel Xeon).", "Our DFT code, r²SCAN+rVV10 relaxation (15 atoms, 4×4×4 k-mesh, 3 steps): 19 s on 16 vCPUs (Intel Xeon).", "Our DFT code, r²SCAN+rVV10 single point with band energies (15 atoms, 16 k-points, bands at 30 k-points): 7 s on 16 vCPUs (Intel Xeon).", "Our DFT code, r²SCAN+rVV10 single point with band energies (15 atoms, 16 k-points, bands at 3 k-points): 20 s on 4 vCPUs (Intel Xeon).", "Our DFT code, r²SCAN+rVV10+SOC single point with band energies, 2 runs (15 atoms, 16 k-points): 18 s (bands at 7 k-points) and 23 s (with a search for the band edges over many further k-points) on 16 vCPUs (Intel Xeon).", "Together these used 25 vCPU-minutes."]}}